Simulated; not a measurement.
{"step": "CH3CHCHCH2* → CH2CHCHCH2* + H*", "face": "Ru(10-11)", "about": "Part of a network of reactions for the thermal atomic layer deposition of Ru on itself. The slab was cut from the crystal at rev-vdW-DF2's lattice (a = 2.711, c = 4.276 Å), and is 6.5 Å thick, with its lowest 50% of atoms held. In rev-vdW-DF2 its surface energy is 10% above that of the lowest face that was tried, (0001). In rev-vdW-DF2's tests of this slab with Cl, CO and an adatom, a finer k-mesh than the energies' moved an energy of adsorption by up to 0.02 eV (1.0%), a wider cell (where the site was the same) by 0.008 eV (0.4%), and more held layers by 0.09 eV (4.8%), where the percentages are of those energies' mean size.", "method": "Plane-wave PAW DFT in our DFT code. rev-vdW-DF2 made the structures and vibrations, from starts that learned potentials proposed, and r²SCAN+rVV10, optB88-vdW and RPBE are single points on those structures. optB88-vdW is close kin to rev-vdW-DF2, so their agreement shows little, and RPBE has no dispersion, so it binds large fragments too weakly. A star marks what is adsorbed. Each fragment is alone in its cell on a clean face, where a film that grows is crowded and rough. Energies are electronic, with no zero-point energy unless they say so. The slab is Ru56, with its lowest 28 atoms held, in a cell of 0.93 nm² by 22.5 Å, with a dipole correction. Its k-mesh is 2×2 shifted for structures and 3×3 for energies, which are extrapolated from a Gaussian smearing of 0.2 eV. Each energy had a search for lower electronic states. rev-vdW-DF2's also tested for a magnet, and the other methods have spin only where it found one. Wavenumbers are with the slab held still, so by the reduced mass the stretch of a bond to one of its atoms is too low, by up to about half where that atom is much the lighter. Reactants and products are each at their lowest found, and apart, from runs that aren't among those timed here. Atoms count as bonded within 1.22 times the sum of their covalent radii plus 0.1 Å, and hollows of different stacking aren't told apart.", "search": "The learned potential PET-MAD began 18 scans and 40 guesses with the bonds half made, and refined the lowest, which it also tried at 24 other places. Another learned potential climbed from 32 copies of the lowest tops. DFT tried 3 of the lowest paths, and a lower one may exist. Moves between sites and conformers are taken to be faster than the step. One calculator jumped between all these structures, which is the likely cause of any warning on its trajectory's energy.", "known_errors": ["Against 15 barriers of small molecules on Ru, Rh, Ir and NiAl, derived from measurements (three are those of functionals that match molecular beams, one of them RPBE), the mean absolute error was 0.41 eV (46% of the mean size) in rev-vdW-DF2, 0.50 (55%) in r²SCAN+rVV10, 0.35 (39%) in optB88-vdW and 0.16 (18%) in RPBE. On average rev-vdW-DF2 put the 7 from the gas 0.56 eV (77%) too low, the 5 splittings on the surface 0.29 eV (31%) too low and the 3 recombinations 0.28 eV (22%) too high. In rev-vdW-DF2, 29 differences between them of over 0.2 eV (0.87 on average) were 58% off, and 86% had the right sign. So rev-vdW-DF2 missed our pass mark (0.2 eV and 25%, with differences under 50% off and 85% right in sign). RPBE met it. Trends between faces are barely tested. No measured case had a halogen, a precursor or a large ligand, or was on Mo or a silicide.", "A random 162 steps were searched again on PET-MAD alone, about three times as hard and from another seed. In rev-vdW-DF2 its top was over 0.1 eV lower (about 14% of a typical barrier) in 24, and that much higher in 11. Only 10 of the lower ones were converged saddles that lead to the products, and those were at most 0.5 eV lower.", "As a test of the program alone, VASP made r²SCAN+rVV10 single points on the same structures for 1099 steps of smaller fragments without spin. Its barriers differed from our DFT code's by a mean 0.004 eV (0.6% of their mean size), and by at most 0.03."], "outcome": "The top is a saddle that was converged on DFT's forces, with a negative curvature along its mode. DFT relaxations from its two sides gave the structures before and after it. Those could stop at 0.05 eV/Å, so either may be a shelf and no true minimum.", "top_above_the_reactants_eV": {"rev-vdW-DF2": 0.29, "r²SCAN+rVV10": 0.28, "optB88-vdW": 0.38, "RPBE": 0.44, "range": "0.16 eV, 46% of their mean size (0.10 eV without RPBE)"}, "reaction_energy_eV": {"rev-vdW-DF2": -0.47, "r²SCAN+rVV10": -0.57, "optB88-vdW": -0.35, "RPBE": -0.25, "range": "0.32 eV, 78% of their mean size (0.22 eV without RPBE)", "signs": "agree"}, "rates": {"about": "By transition-state theory, at kT/h over the highest in free energy of the top and the two sides, with no tunnelling, diffusion or count of equivalent paths. Where two fragments meet, a constant is per site, and is to be multiplied by both coverages. The adsorbate's atoms vibrate harmonically on a rigid slab, with imaginary modes and those under 50 cm⁻¹ raised to that, which understates the entropy of what is loosely bound.", "°C": [200, 300, 400], "forward": {"rev-vdW-DF2_zero_point_change_to_the_top_eV": -0.12, "rev-vdW-DF2_prefactor_over_the_top_at_300_°C_per_s": "5.1e+12", "log10_rate_constant_per_s": {"rev-vdW-DF2": [10.8, 11.2, 11.5], "r²SCAN+rVV10": [11.0, 11.3, 11.6], "optB88-vdW": [9.9, 10.5, 10.8], "RPBE": [9.3, 9.9, 10.4], "range": [1.7, 1.4, 1.2], "range_without_RPBE": [1.1, 0.8, 0.8]}}, "backward": {"rev-vdW-DF2_zero_point_change_to_the_top_eV": 0.02, "rev-vdW-DF2_prefactor_over_the_top_at_300_°C_per_s": "1.6e+13", "log10_rate_constant_per_s": {"rev-vdW-DF2": [4.8, 6.4, 7.4], "r²SCAN+rVV10": [3.8, 5.5, 6.7], "optB88-vdW": [5.2, 6.6, 7.7], "RPBE": [5.5, 6.9, 7.9], "range": [1.7, 1.4, 1.2], "range_without_RPBE": [1.4, 1.1, 1.0]}}}, "in_rev-vdW-DF2": {"apart": {"CH3CHCHCH2*": "C to 2 Ru (×3); H to 1 Ru (×2)", "CH2CHCHCH2*": "C to 2 Ru (×4); H to 1 Ru", "H*": "H to 3 Ru"}, "along_the_path": {"before": {"eV_against_the_top_on_the_structures_mesh": -0.15, "parting_C8–H11_Å": 1.18, "bonded": "C to 1 Ru (×2); C to 2 Ru (×2); H to 1 Ru"}, "top": {"eV_against_the_top_on_the_structures_mesh": 0.0, "parting_C8–H11_Å": 1.52, "bonded": "C to 1 Ru (×2); C to 2 Ru (×2); H to 1 Ru"}, "after": {"eV_against_the_top_on_the_structures_mesh": -0.46, "parting_C8–H11_Å": 2.35, "bonded": "C to 1 Ru (×2); C to 2 Ru (×2); H to 3 Ru"}}, "at_the_top": {"bonds_to_the_slab_Å": {"C1–Ru(s)": [2.15], "C4–Ru(s)": [2.26, 2.36], "C6–Ru(s)": [2.19, 2.44], "C8–Ru(s)": [2.22], "H11–Ru(s)": [1.69]}, "own_bonds_Å": {"C1–C4": 1.45, "C4–C6": 1.48, "C6–C8": 1.46}, "bader_charge_e": -0.43, "bader_charges_e": {"C1": -0.15, "C4": -0.17, "C6": -0.17, "C8": -0.09}, "work_function_eV": {"clean": 5.2, "with_it": 4.25}, "d_band_centre_of_the_bonded_atoms_when_clean_eV": -1.38, "largest_move_of_a_slab_atom_Å": 0.13, "wavenumbers_cm-1": "882i 109 123 174 272 302 308 390 410 491 546 690 816 858 894 933 944 1001 1073 1090 1109 1157 1181 1325 1396 1407 1781 2620 2641 2963 2991 3061 3071", "structure_Å": "C1 0.00 0.00 1.94; H2 0.77 0.65 2.37; H3 -0.01 -1.01 2.35; C4 -1.28 0.61 1.65; H5 -2.18 0.03 2.02; C6 -1.44 2.09 1.69; H7 -0.47 2.65 1.84; C8 -2.59 2.71 2.34; H9 -3.25 2.05 2.90; H10 -2.40 3.67 2.83; H11 -3.71 3.25 1.47; Ru(s) -0.15 0.01 -0.21; Ru(s) -2.87 -0.02 0.02; Ru(s) -0.13 2.75 -0.26; Ru(s) -2.81 2.75 0.13"}}, "run_times": ["a search for a fragment's poses with the learned potential PET-MAD (67 atoms): 632 s on 16 vCPUs (Intel Xeon).", "a search for a step's saddles with the learned potential PET-MAD (67 atoms): 1,604 s on 16 vCPUs (Intel Xeon).", "rev-vdW-DF2 search for a saddle and its ends in our DFT code, with the learned potential PET-MAD choosing the steps (67 atoms): 569 s on 16 vCPUs (AMD EPYC).", "rev-vdW-DF2 relaxation of a slab in our DFT code (56 atoms): 27 s on 16 vCPUs (AMD EPYC).", "rev-vdW-DF2 single point on a slab in our DFT code, with a search for lower electronic states, 3 runs (56 to 67 atoms): 19 to 519 s each on 16 vCPUs (AMD EPYC, Intel Xeon).", "r²SCAN+rVV10 single point on a slab in our DFT code, with a search for lower electronic states, 2 runs (56 to 67 atoms): 114 to 134 s each on 16 vCPUs (AMD EPYC).", "optB88-vdW single point on a slab in our DFT code, with a search for lower electronic states, 2 runs (56 to 67 atoms): 43 to 45 s each on 16 vCPUs (AMD EPYC).", "RPBE single point on a slab in our DFT code, with a search for lower electronic states, 2 runs (56 to 67 atoms): 42 to 65 s each on 16 vCPUs (Intel Xeon).", "searches for saddles and their ends with a learned potential, and not DFT (67 atoms): 12 s on one shared H100.", "rev-vdW-DF2 force constants of an adsorbate by finite differences in our DFT code, 2 runs (67 atoms): 465 to 1,125 s each on 16 vCPUs (Intel Xeon)."]}